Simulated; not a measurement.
{"formula": "RbLi2BiCl6", "space_group": "R-3", "property": "refractive index and optical absorption", "method": {"name": "r²SCAN with spin–orbit coupling, by independent particles, with the shift that would give HSE06's gap without the coupling, and without excitons, local fields or phonons", "program": "dft", "known_error": "In our tests it missed 15 measured gaps of compounds of Tl, Pb or Bi by 0.4 eV on average, mostly too low, and eight refractive indices were 4% too high."}, "notes": ["Each transition is smeared by 0.1 eV, which limits how well an onset is placed.", "The remaining notes are on the crystal's structure and ground state.", "Without spin–orbit coupling, the gap in r²SCAN+rVV10 of a compound of Pb, Bi or Po can be far wider than the real one, as it is in PbTe and Bi₂Te₃.", "With spin–orbit coupling a gap in r²SCAN+rVV10 is usually too narrow, so it needn't be nearer the real one than the gap without."], "values": {"refractive_index_at_long_wavelengths": 1.79, "electronic_permittivity": 3.2, "refractive_index_at_589_nm": 1.85, "refractive_index_at_589_nm_by_polarisation": {"across c": 1.87, "along c": 1.81}, "birefringence_at_long_wavelengths": 0.049, "birefringence_at_589_nm": 0.057, "abbe_number": 16, "onset_of_direct_absorption_at_1_per_μm_eV": 3.89, "onset_above_band_gap_eV": 0.03, "onset_of_direct_absorption_at_10_per_μm_eV": 3.89, "direct_absorption_at_589_nm_per_μm": 0, "efficiency_of_an_ideal_solar_cell_0.5_μm_thick_by_direct_absorption_percent": 0.1}, "structure": {"cell": {"a": 6.576, "c": 23.436}, "sites": [["Rb", "3a", 0, 0, 0], ["Li", "6c", 0, 0, 0.171], ["Bi", "3b", 0, 0, 0.5], ["Cl", "18f", 0.0018, 0.349, 0.438]], "relaxed_in": "r²SCAN+rVV10", "starting_structure": "a calculated one from the Alexandria database"}, "ground_state": {"method": "r²SCAN+rVV10", "program": "dft", "energy_above_hull_meV_per_atom": 35, "magnetic_order": "none"}, "notes_on_the_results": {"notes": ["Every transition is moved up by 0.51 eV, which without the coupling would make the least direct gap 4.81 eV, as in HSE06. The coupling narrows r²SCAN's least direct gap by 0.93 eV, to 3.38 eV, which the shift makes 3.89 eV. It narrows r²SCAN's band gap by 0.93 eV, and the same change turns the 4.79 eV in HSE06 into 3.86 eV.", "All polarisations reach 1 per μm together, at 3.89 eV.", "Up to 11 eV, the mean ε₂, smoothed by 0.1 eV, has peaks of 3.5 at 4.0 eV, 3.9 at 6.0 eV and 3.4 at 7.1 eV.", "Without the coupling, by the same functional and shift, absorption would reach 1 per μm at 4.81 eV, which is 0.02 eV above its band gap of 4.79 eV; the spread between polarisations would be 0.37 eV; the index at 589 nm would be 1.80; the Abbe number would be 23.7; a film's efficiency would be 0.0%."]}, "run_times": {"this_property": ["r²SCAN single point, 2 runs (10 atoms): 7 s (36 k-points) and 14 s (196 k-points) on 4 vCPUs (Intel Xeon).", "r²SCAN single point with band energies, 3 runs (10 atoms, 36 k-points): from 9 s (bands at 18 k-points) to 21 s (bands at 51 k-points) on 4 vCPUs (Intel Xeon), summing to 42 s.", "HSE06 single point with band energies (10 atoms, 25 k-points, bands at 5 k-points): 14 s on 16 vCPUs (Intel Xeon).", "r²SCAN+SOC single point with band energies (10 atoms, 36 k-points, with a search for the band edges over many further k-points): 9 s on 16 vCPUs (Intel Xeon).", "r²SCAN+SOC single point with independent-particle optics (10 atoms, 81 k-points, 2,187-point k-mesh for the optics, 176 bands): 3.9 min on 16 vCPUs (AMD EPYC).", "r²SCAN single point with independent-particle optics (10 atoms, 81 k-points, 2,187-point k-mesh for the optics, 88 bands): 40 s on 16 vCPUs (Intel Xeon).", "r²SCAN single point with independent-particle optics (10 atoms, 81 k-points, 88 bands, k·p interpolation between the k-points): 44 s on 4 vCPUs (Intel Xeon).", "Together these used 86 vCPU-minutes."]}}